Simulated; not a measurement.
{"formula": "LaFeZnAl2", "space_group": "P4/mmm", "property": "magnetocrystalline anisotropy and orbital moments", "method": {"name": "r²SCAN with spin–orbit coupling, in the projected form, by second variation, summed by tetrahedra", "program": "dft", "known_error": "On 20 ferromagnetic metals in our tests, given their measured structures and orders, it had the measured easy direction for 16 and the anisotropy constant within a factor of two for 10, but another order can reverse its sign. r²SCAN has no unique form for spins that can tilt. On 60 random magnets with small cells, in the DFT code but with smearing, older PAW data and coarser k-meshes, the spin–orbit part in its multicollinear form, which we trust less, differed from the projected form's by a median of 21%, and had the other sign for 6. In the projected form, second variation came within 10% of self-consistent runs for 56 of the 58 of those that had both."}, "notes": ["The anisotropy is for 0 K, and includes the dipolar energy. We haven't tested the orbital moments against measurements.", "The remaining notes are on the crystal's structure and ground state.", "r²SCAN puts the magnetic metals Cr, Fe and Co too low in energy beside many of their compounds, so one that has been made can seem unstable, most of all where that element is among its competing phases.", "r²SCAN can give a metal moments that are too large, or that the real one lacks, and can choose the wrong order."], "values": {"anisotropy_constant_MJ_per_m3": 0.18, "anisotropy_energy_meV_per_magnetic_atom": 0.11, "easy_axis": "c", "direction_is_clear_of_the_k_point_error": true, "orbital_moments_μB": {"spins along c": {"Fe": 0.051}, "spins along a": {"Fe": 0.052}}}, "structure": {"cell": {"a": 4.593, "c": 4.697}, "sites": [["La", "1a", 0, 0, 0], ["Fe", "1d", 0.5, 0.5, 0.5], ["Zn", "1c", 0.5, 0.5, 0], ["Al", "2e", 0, 0.5, 0.5]], "relaxed_in": "r²SCAN", "starting_structure": "a calculated one from the Alexandria database"}, "ground_state": {"method": "r²SCAN", "program": "dft", "energy_above_hull_meV_per_atom": 160, "magnetic_order": "antiferromagnetic"}, "notes_on_the_results": {"notes": ["In the calculated order, spins are opposed in all of the Fe–Fe pairs at 4.59 Å and in all at 4.70 Å. The real crystal's pattern can be another.", "Spin–orbit coupling is added to the collinear state by second variation. In r²SCAN the spin moments within atomic spheres are Fe ±1.79 μB.", "The easy axis is c. Spins at right angles to it, along a, cost 0.110 meV per magnetic atom more, so K = 0.178 MJ/m³, to within about 0.005 from the k-points and how they are summed.", "In meV per magnetic atom, the energy along a less that along c is made of +0.107 from spin–orbit coupling in second variation with smearing, +0.002 from removing the smearing and +0.001 from the dipolar fields between the atoms (without a sample's shape). Half the change in each element's spin–orbit energy is La +0.062, Fe +0.036, Zn +0.011, Al +0.001. That splits what two elements cause together equally between them, and would add up to the first part if second order were exact.", "Orbital moments are means over a site's atoms, projected on orthogonalised (Löwdin) atomic orbitals, in second variation, and positive where parallel to the atom's spin.", "The dipolar part is summed over the spin density of the run without spin–orbit coupling. It leaves out each atom's field on itself, taking an atom to be all the points that lie nearest to it.", "In its projected form, r²SCAN sees the spin density only along the direction that is being tested, so a tilt of the spins away from that direction has no exchange field.", "The finest k-mesh has 1,728 points. The directions' energies are summed on it by tetrahedra, which have no smearing but converge more slowly with the k-mesh. The density, the spin and orbital moments and the elements' shares have a Gaussian smearing of 0.1 eV. The PAW data and the cutoff, of 561 eV, are the defaults of the DFT code."]}, "run_times": {"this_property": ["r²SCAN single point (10 atoms, 6×6×6 k-mesh, spin-polarised): 20 s on 4 vCPUs (Intel Xeon).", "NumPy and SciPy, dipolar sum over the spin density: 6 s on 4 vCPUs (Intel Xeon).", "r²SCAN single point with force-theorem magnetic anisotropy, continued from the converged state (10 atoms, 6×6×6 k-mesh, 12×12×12 k-mesh for the non-self-consistent bands, spin-polarised): 3.4 min on 4 vCPUs (Intel Xeon).", "Together these used 15 vCPU-minutes."]}}